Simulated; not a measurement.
{"formula": "SrPd4Ga8", "space_group": "I4/mmm", "property": "Bader charges", "method": {"name": "r²SCAN, with Bader's analysis of the density", "program": "our DFT code", "known_error": "In our tests on over 100 crystals, our DFT code's and VASP's mean charges of an element differed by 0.01 e in the median, and by about 0.3 e at most, in perchlorates, where our DFT code's match a calculation with all the electrons."}, "notes": ["Sites are numbered by element in the order of the structure's list, and are given only where an element's atoms differ by 0.05 e or more.", "A Bader charge is not an oxidation state: in a salt it's usually smaller, and in an alloy it also counts how the atoms share the space.", "Our own script averages the atoms' charges, and gives any maximum of the density on a bond between two like atoms of a non-metal or metalloid to those atoms.", "Electrons between the atoms, as in an electride, count as an atom's unless the density has a maximum there."], "structure": {"cell": {"a": 8.871, "c": 5.52}, "sites": [["Sr", "2a", 0, 0, 0], ["Pd", "8f", 0.25, 0.25, 0.25], ["Ga", "8i", 0.353, 0, 0], ["Ga", "8j", 0.2755, 0.5, 0]], "relaxed_in": "r²SCAN", "starting_structure": "a calculated one from the Alexandria database"}, "values": {"mean_charges_e": {"Sr": 1.34, "Pd": -0.68, "Ga": 0.17}, "charges_of_unlike_sites_e": {"Ga1": 0.13, "Ga2": 0.21}, "mean_basin_volumes_Å3": {"Sr": 17.4, "Pd": 18.4, "Ga": 15.8}}, "ground_state": {"method": "r²SCAN", "program": "our DFT code", "energy_above_hull_meV_per_atom": 77, "magnetic_order": "none"}, "run_times": {"this_property": ["Our DFT code, r²SCAN single point with Bader charges (13 atoms, 384 k-points): 30 s on 4 vCPUs (AMD EPYC)."]}}